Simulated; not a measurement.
{"formula": "MgNi2Sn2", "space_group": "Pmmn", "property": "surface energy and work function", "of": {"face": "(1 0 0)", "termination": "MgNi2Sn2, with MgNi2Sn2 at 2.14 Å beneath it as cut"}, "method": {"name": "r²SCAN on a slab", "program": "dft", "known_error": "In our r²SCAN tests, work functions were 0.2 eV too low on average and up to 0.7 (37 faces of 16 crystals), and five elements' mean surface energies within 21% of measurement; compounds' are untested."}, "notes": ["The slab has no spin, so any moment that Ni would take up at the face is left out.", "The surface stress is rough: in our test on one face of a metal, it went from 0.8 to 1.9 N/m with the mesh and the thickness.", "The slab is bare and stoichiometric. A learned potential (PET-OMat) chose its cut and starting positions, from which r²SCAN relaxed it. A reconstruction may have been missed, and no other thickness was tried.", "The values leave out spin–orbit coupling."], "structure": {"origin_choice": 2, "cell": {"a": 4.276, "b": 4.4, "c": 9.139}, "sites": [["Mg", "2a", 0.25, 0.25, 0.1705], ["Ni", "2b", 0.25, 0.75, 0.0093], ["Ni", "2b", 0.25, 0.75, 0.3348], ["Sn", "2a", 0.25, 0.25, 0.4929], ["Sn", "2a", 0.25, 0.25, 0.836]], "relaxed_in": "r²SCAN", "starting_structure": "a calculated one from the Alexandria database", "slab": {"atoms": 30, "thickness_A": 12.8, "surface_cell": {"a": 4.4, "b": 9.14, "gamma": 90.0}}}, "values": {"surface_energy_J_per_m2": 1.12, "work_function_eV": 4.48, "tensile_surface_stress_averaged_over_directions_N_per_m": 2.3, "outer_atoms_move_out_from_slab_middle_A": {"Mg": 0.12, "Ni": -0.17, "Sn": 0.12}}, "ground_state": {"method": "r²SCAN", "program": "dft", "energy_above_hull_meV_per_atom": 6, "magnetic_order": "none"}, "notes_on_the_results": {"notes": ["The cut breaks 14.9 Ni–Sn (2.56 to 2.66 Å), 9.9 Mg–Sn (3.07 Å), 5.0 Mg–Ni (2.70 Å), 5.0 Ni–Ni (3.07 Å) and 5.0 Sn–Sn (3.07 Å) bonds per nm², for the two new faces together."]}, "run_times": {"this_property": ["The learned potential PET-OMat, first guess at the structure, which DFT may not use (10 atoms): 9 s on 4 vCPUs (AMD EPYC).", "The learned potential PET-OMat, screening and relaxations of candidate slabs, 3 runs (at most 112 atoms): from 34 s (1 face) to 2.8 min (14 faces) on 16 vCPUs, summing to 4.2 min.", "r²SCAN relaxation in a fixed cell, 4 runs (cell with vacuum): from 24 s (20 atoms, 81 k-points, 4 steps) to 34 s (30 atoms, 36 k-points, 5 steps) on 16 vCPUs (AMD EPYC), summing to 2.0 min.", "r²SCAN single point, 3 runs: from 47 s (10 atoms, 1,170 k-points) to 2.9 min (30 atoms, 78 k-points, cell with vacuum) on 4 vCPUs (Intel Xeon), summing to 5.1 min.", "r²SCAN single point, 5 runs: from 16 s (10 atoms, 1,352 k-points) to 66 s (40 atoms, 81 k-points, cell with vacuum) on 16 vCPUs, summing to 3.2 min.", "Together these used 2.9 vCPU-hours.", "These runs were for 4 cuts of its faces together."]}}